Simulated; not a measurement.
{"formula": "BaSrBiInO6", "space_group": "P4_2/nnm", "property": "spin–orbit splittings at the band edges", "method": {"name": "r²SCAN with spin–orbit coupling", "program": "dft", "known_error": "In our tests on 11 semiconductors with no atom heavier than tellurium, r²SCAN's split-off energies were typically 5% under the measured ones (in Carrier and Wei, arXiv:cond-mat/0403409), while its gaps are usually too narrow, and its spin splittings have had only one test against measurement (Sakano et al., arXiv:1205.3005)."}, "notes": ["The bands, and so the gap, were made self-consistent with spin–orbit coupling, with no atom moved.", "The crystal has an inversion, which with time reversal keeps every level twofold, so no band's spins are split.", "The remaining notes are on the crystal's structure and ground state.", "The gap of an oxide of Zn, Cd, In or tetravalent Sn in r²SCAN is often half the real one."], "caution": "The crystal's structure or ground state is in some doubt; see the notes after the results.", "values": {"r²SCAN_gap_without_the_coupling_eV": 0.96, "r²SCAN_gap_with_the_coupling_eV": 0.98, "valence_top_at": "Γ", "conduction_bottom_at": "Γ", "valence_spin_splitting_meV": 0, "valence_spin_splitting_coefficient_α_eV_Å": 0, "conduction_spin_splitting_meV": 0, "conduction_spin_splitting_coefficient_α_eV_Å": 0}, "structure": {"origin_choice": 2, "cell": {"a": 8.419, "c": 8.307}, "sites": [["Ba", "4c", 0.25, 0.25, 0.25], ["Sr", "2a", 0.25, 0.75, 0.25], ["Sr", "2b", 0.75, 0.25, 0.25], ["Bi", "4e", 0, 0, 0.5], ["In", "4f", 0, 0, 0], ["O", "8m", 0.0377, 0.9623, 0.253], ["O", "16n", 0.0028, 0.7466, 0.9616]], "relaxed_in": "r²SCAN", "starting_structure": "a calculated one from the Materials Project"}, "ground_state": {"method": "r²SCAN", "program": "dft", "energy_above_hull_meV_per_atom": 13, "magnetic_order": "none"}, "notes_on_the_results": {"notes": ["Without the coupling, neither edge is a threefold level that lies clear of the other bands, so no split-off energy is given.", "The remaining notes are on the crystal's structure and ground state.", "The crystal's relaxation began in space group Pnnn with 40 atoms in the primitive cell, and ended within 0.03 Å of the higher symmetry of space group P4_2/nnm.", "Learned potentials relaxed some other structures of this formula and put them higher, and DFT didn't calculate them, so one may still be lower."]}, "run_times": {"this_property": ["r²SCAN+SOC single point with band energies (40 atoms, 36 k-points, with a search for the band edges over many further k-points): 51 s on 16 vCPUs (AMD EPYC)."]}}